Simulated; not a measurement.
{"formula": "CaCu9Cd2", "space_group": "P4/mbm", "property": "Bader charges", "method": {"name": "r²SCAN, with Bader's analysis of the density", "program": "our DFT code", "known_error": "In our tests on over 100 crystals, our DFT code's and VASP's mean charges of an element differed by 0.01 e in the median, and by about 0.3 e at most, in perchlorates, where our DFT code's match a calculation with all the electrons."}, "notes": ["Sites are numbered by element in the order of the structure's list, and are given only where an element's atoms differ by 0.05 e or more.", "A Bader charge is not an oxidation state: in a salt it's usually smaller, and in an alloy it also counts how the atoms share the space.", "Our own script averages the atoms' charges, and gives any maximum of the density on a bond between two like atoms of a non-metal or metalloid to those atoms.", "Electrons between the atoms, as in an electride, count as an atom's unless the density has a maximum there."], "values": {"mean_charges_e": {"Ca": 1.41, "Cu": -0.19, "Cd": 0.13}, "charges_of_unlike_sites_e": {"Cu1": -0.09, "Cu2": -0.18, "Cu3": -0.21}, "mean_basin_volumes_Å3": {"Ca": 13.3, "Cu": 13.8, "Cd": 17.9}}, "structure": {"cell": {"a": 8.316, "c": 5.009}, "sites": [["Ca", "2a", 0, 0, 0], ["Cu", "2c", 0, 0.5, 0.5], ["Cu", "8j", 0.0643, 0.2067, 0.5], ["Cu", "8k", 0.1778, 0.6778, 0.2476], ["Cd", "4g", 0.378, 0.878, 0]], "relaxed_in": "r²SCAN", "starting_structure": "a calculated one from the Materials Project"}, "ground_state": {"method": "r²SCAN", "program": "our DFT code", "energy_above_hull_meV_per_atom": 17, "magnetic_order": "none"}, "run_times": {"this_property": ["Our DFT code, r²SCAN single point with Bader charges (24 atoms, 250 k-points): 30 s on 16 vCPUs (AMD EPYC)."]}}